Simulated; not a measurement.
{"formula": "Ti2AlC", "space_group": "P6_3/mmc", "property": "the elastic constants, and the bulk, shear and Young's moduli", "method": {"name": "small strains, starting from the crystal as relaxed in RPBE", "program": "our DFT code", "run_in": "RPBE", "as_run": ["Our DFT code strained the relaxed crystal, in RPBE."], "in_general": "The cell is strained slightly along each independent direction, its atoms are relaxed, and the elastic constants are read from the stresses, in the ground state's own method and magnetic order. The moduli are Hill's means for a dense polycrystal at 0 K. They say how a perfect crystal gives at first, and nothing of when it yields or breaks. Our DFT code, VASP or ABINIT gives the forces and stresses, and our own scripts fit the constants to them. Outside our DFT code they also relax the atoms, and they correct VASP's stress for its cutoff."}, "notes": ["Our DFT code strained the relaxed crystal, in RPBE."], "structure": {"cell": {"a": 3.086, "c": 13.845}, "sites": [["Ti", "4f", "1/3", "2/3", 0.583], ["Al", "2c", "1/3", "2/3", 0.25], ["C", "2a", 0, 0, 0]], "relaxed_in": "RPBE", "starting_structure": "a calculated one from the Materials Project"}, "values": {"bulk_modulus_in_GPa": 131, "shear_modulus_in_GPa": 110, "Young's_modulus_in_GPa": 257}, "notes_on_the_results": {"notes": ["Elastic constants in GPa (atoms relaxed under strains of about 2%, x along a and y in the plane of a and b): C₁₁ = 291, C₁₂ = 58.6, C₁₃ = 55.1, C₃₃ = 260, C₄₄ = 104.", "A polycrystal, by Hill's mean: bulk modulus 131 GPa, shear modulus 110 GPa, Young's modulus 257 GPa, Poisson's ratio 0.17."]}, "run_times": {"this_calculation": ["Our DFT code, RPBE relaxation in a fixed cell for the elastic constants, 4 runs (8 atoms, 2,420 k-points): from 8 s (3 steps) to 39 s (5 steps) on 16 vCPUs, summing to 88 s."]}}